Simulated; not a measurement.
{"formula": "GeSiSe3", "space_group": "C2/m", "property": "electric field gradients and quadrupole couplings", "method": {"name": "r²SCAN+rVV10", "program": "dft", "known_error": "In our tests on 74 crystals, 83 quadrupole couplings of various elements lay typically 10% from the measured ones, and within 25% four times in five, though small ones can be far off."}, "notes": ["The gradients are for atoms at rest. Vzz is the tensor's principal value of largest size. A coupling is the size of eQVzz/h, for the isotope's tabulated quadrupole moment Q (Stone, IAEA, INDC(NDS)-0833, 2021). A site's number counts its element's sites in the structure's order."], "caution": "The crystal's structure or ground state is in some doubt; see the notes after the results.", "values": {"sites": {"Ge": {"Vzz_1e21_V_per_m2": -7.08, "asymmetry": 0.24, "Vzz_axis": "at 50° to its shortest bond (to Se)", "isotope": "73Ge", "quadrupole_coupling_size_MHz": 33.6, "highest_NQR_line_MHz": 5.57}, "Si": {"Vzz_1e21_V_per_m2": -1.41, "asymmetry": 0.28}, "Se1": {"Vzz_1e21_V_per_m2": -37.4, "asymmetry": 0.54}, "Se2": {"Vzz_1e21_V_per_m2": -33.7, "asymmetry": 0.62}, "Se3": {"Vzz_1e21_V_per_m2": 13.1, "asymmetry": 0.51}}}, "structure": {"cell": {"a": 11.943, "b": 3.627, "c": 11.646, "beta": 91.08}, "sites": [["Ge", "4i", 0.101, 0, 0.1245], ["Si", "4i", 0.3911, 0, 0.296], ["Se", "4i", 0.1478, 0, 0.5868], ["Se", "4i", 0.312, 0, 0.1205], ["Se", "4i", 0.4155, 0, 0.7193]], "relaxed_in": "r²SCAN+rVV10", "starting_structure": "a calculated one from the Alexandria database"}, "ground_state": {"method": "r²SCAN+rVV10", "program": "dft", "energy_above_hull_meV_per_atom": 63, "magnetic_order": "none"}, "notes_on_the_results": {"notes": ["By Löwdin's projections, Ge's p orbital along the axis of Vzz holds 0.79 electrons, and the two across it 0.60 each on average. These counts move charge from anions to cations, so they compare only between sites with like neighbours, and to about 0.03 electron. In our tests an imbalance of under 0.2 electron followed the gradient poorly.", "The remaining notes are on the crystal's structure and ground state.", "At its size, the gap in r²SCAN+rVV10 is typically 20 to 40% too narrow, by our tests, and can be under half the real one."]}, "run_times": {"this_property": ["r²SCAN+rVV10 single point with electric field gradients (10 atoms, 160 k-points): 7 s on 16 vCPUs (AMD EPYC).", "r²SCAN+rVV10 single point (10 atoms, 160 k-points): 10 s on 16 vCPUs (AMD EPYC).", "Together these used 4.5 vCPU-minutes."]}}